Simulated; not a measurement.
{"step": "Ni(CO)3* → Ni(CO)2* + CO*", "face": "NiSi(010)", "about": "Part of a network of reactions for the thermal atomic layer deposition of NiSi on itself. The slab was cut from the crystal at rev-vdW-DF2's lattice (a = 5.156, b = 3.364, c = 5.600 Å), and is 6.7 Å thick, with its lowest 40% of atoms held and Ni and Si outermost. In rev-vdW-DF2 its surface energy is 16% above that of the lowest face that was tried, (111), at chemical potentials midway between those of the film's equilibria with its two neighbouring solids. In rev-vdW-DF2's tests of this slab with Cl, CO and an adatom, a finer k-mesh than the energies' moved an energy of adsorption by up to 0.01 eV (0.9%), a wider cell (where the site was the same) by 0.05 eV (3.9%), and more held layers by 0.03 eV (2.3%), where the percentages are of those energies' mean size. Large adsorbates in the wide cell also shift the top atoms sideways, by up to 0.5 Å, which those tests don't cover. ", "method": "Plane-wave PAW DFT in our DFT code. rev-vdW-DF2 made the structures and vibrations, from starts that learned potentials proposed, and r²SCAN+rVV10, optB88-vdW and RPBE are single points on those structures. optB88-vdW is close kin to rev-vdW-DF2, so their agreement shows little, and RPBE has no dispersion, so it binds large fragments too weakly. A star marks what is adsorbed. Each fragment is alone in its cell on a clean face, where a film that grows is crowded and rough. Energies are electronic, with no zero-point energy unless they say so. The slab is Ni40Si40, with its lowest 32 atoms held, in a cell of 1.16 nm² by 22.5 Å, with a dipole correction. Its k-mesh is 2×2 shifted for structures and 3×3 shifted for energies, which are extrapolated from a Gaussian smearing of 0.2 eV. Each energy had a search for lower electronic states. rev-vdW-DF2's also tested for a magnet, and the other methods have spin only where it found one. Wavenumbers are with the slab held still, so by the reduced mass the stretch of a bond to one of its atoms is too low, by up to about half where that atom is much the lighter. Reactants and products are each at their lowest found, and apart, from runs that aren't among those timed here. Atoms count as bonded within 1.22 times the sum of their covalent radii plus 0.1 Å, and hollows of different stacking aren't told apart.", "search": "The learned potential PET-MAD began 18 scans and 40 guesses with the bonds half made, and refined the lowest, which it also tried at 24 other places. Another learned potential climbed from 32 copies of the lowest tops. DFT tried 5 of the lowest paths, and a lower one may exist. Moves between sites and conformers are taken to be faster than the step. One calculator jumped between all these structures, which is the likely cause of any warning on its trajectory's energy.", "known_errors": ["Against 15 barriers of small molecules on Ru, Rh, Ir and NiAl, derived from measurements (three are those of functionals that match molecular beams, one of them RPBE), the mean absolute error was 0.41 eV (46% of the mean size) in rev-vdW-DF2, 0.50 (55%) in r²SCAN+rVV10, 0.35 (39%) in optB88-vdW and 0.16 (18%) in RPBE. On average rev-vdW-DF2 put the 7 from the gas 0.56 eV (77%) too low, the 5 splittings on the surface 0.29 eV (31%) too low and the 3 recombinations 0.28 eV (22%) too high. In rev-vdW-DF2, 29 differences between them of over 0.2 eV (0.87 on average) were 58% off, and 86% had the right sign. So rev-vdW-DF2 missed our pass mark (0.2 eV and 25%, with differences under 50% off and 85% right in sign). RPBE met it. Trends between faces are barely tested. No measured case had a halogen, a precursor or a large ligand, or was on Mo or a silicide.", "In all 26 whole reactions that were checked against tabulated enthalpies (of metal halides, carbonyls and RuO₄), all four methods put the way from the gaseous precursor to the film too far uphill, by a mean 1.6 to 1.9 eV a molecule (47% to 57% of the mean size). Their spread doesn't show this error, and how it's shared among the steps is unknown.", "A random 162 steps were searched again on PET-MAD alone, about three times as hard and from another seed. In rev-vdW-DF2 its top was over 0.1 eV lower (about 14% of a typical barrier) in 24, and that much higher in 11. Only 10 of the lower ones were converged saddles that lead to the products, and those were at most 0.5 eV lower.", "As a test of the program alone, VASP made r²SCAN+rVV10 single points on the same structures for 1099 steps of smaller fragments without spin. Its barriers differed from our DFT code's by a mean 0.004 eV (0.6% of their mean size), and by at most 0.03."], "outcome": "The top is a saddle that was converged on DFT's forces, with a negative curvature along its mode. DFT relaxations from its two sides gave the structures before and after it. Those could stop at 0.05 eV/Å, so either may be a shelf and no true minimum.", "top_above_the_reactants_eV": {"rev-vdW-DF2": 0.14, "r²SCAN+rVV10": 0.15, "optB88-vdW": 0.1, "RPBE": 0.11, "range": "0.05 eV, 40% of their mean size (0.05 eV without RPBE)"}, "reaction_energy_eV": {"rev-vdW-DF2": -0.35, "r²SCAN+rVV10": -0.36, "optB88-vdW": -0.33, "RPBE": -0.43, "range": "0.10 eV, 27% of their mean size (0.03 eV without RPBE)", "signs": "agree"}, "rates": {"about": "By transition-state theory, at kT/h over the highest in free energy of the top and the two sides, with no tunnelling, diffusion or count of equivalent paths. Where two fragments meet, a constant is per site, and is to be multiplied by both coverages. The adsorbate's atoms vibrate harmonically on a rigid slab, with imaginary modes and those under 50 cm⁻¹ raised to that, which understates the entropy of what is loosely bound.", "°C": [200, 300, 400], "forward": {"rev-vdW-DF2_zero_point_change_to_the_top_eV": -0.02, "rev-vdW-DF2_prefactor_over_the_top_at_300_°C_per_s": "7.8e+12", "log10_rate_constant_per_s": {"rev-vdW-DF2": [11.5, 11.8, 12.0], "r²SCAN+rVV10": [11.4, 11.7, 11.9], "optB88-vdW": [11.9, 12.1, 12.3], "RPBE": [11.8, 12.1, 12.2], "range": [0.5, 0.4, 0.4], "range_without_RPBE": [0.5, 0.4, 0.4]}}, "backward": {"rev-vdW-DF2_zero_point_change_to_the_top_eV": -0.03, "rev-vdW-DF2_prefactor_over_the_top_at_300_°C_per_s": "3.2e+12", "log10_rate_constant_per_s": {"rev-vdW-DF2": [7.6, 8.4, 9.1], "r²SCAN+rVV10": [7.3, 8.3, 8.9], "optB88-vdW": [8.2, 9.0, 9.5], "RPBE": [7.1, 8.1, 8.7], "range": [1.1, 0.9, 0.8], "range_without_RPBE": [0.9, 0.7, 0.6]}}}, "in_rev-vdW-DF2": {"apart": {"Ni(CO)3*": "Ni to 1 Ni and 2 Si; C to 1 Si; C to 1 Ni", "Ni(CO)2*": "Ni to 2 Ni and 3 Si; C to 1 Ni", "CO*": "C to 1 Ni"}, "along_the_path": {"before": {"eV_against_the_top_on_the_structures_mesh": -0.13, "parting_Ni1–C4_Å": 2.15, "bonded": "Ni to 1 Ni and 2 Si; C to 1 Ni; C to 1 Si"}, "top": {"eV_against_the_top_on_the_structures_mesh": 0.0, "parting_Ni1–C4_Å": 3.15, "bonded": "Ni to 1 Ni and 2 Si; C to 1 Ni; C to 1 Si"}, "after": {"eV_against_the_top_on_the_structures_mesh": -0.2, "parting_Ni1–C4_Å": 4.78, "bonded": "Ni to 1 Ni and 2 Si; C to 1 Ni; C to 2 Si"}}, "at_the_top": {"bonds_to_the_slab_Å": {"Ni1–Si(s)": [2.23, 2.27], "Ni1–Ni(s)": [2.38], "C2–Ni(s)": [1.94], "C4–Si(s)": [1.91]}, "own_bonds_Å": {"Ni1–C2": 1.92, "C2–O3": 1.17, "C4–O5": 1.16, "Ni1–C6": 1.76, "C6–O7": 1.15}, "bader_charge_e": -0.94, "bader_charges_e": {"Ni1": 0.04, "C2": 0.78, "O3": -1.08, "C4": 0.53, "O5": -1.05, "C6": 0.94, "O7": -1.1}, "work_function_eV": {"clean": 5.01, "with_it": 5.27}, "d_band_centre_of_the_bonded_atoms_when_clean_eV": -1.77, "largest_move_of_a_slab_atom_Å": 0.24, "wavenumbers_cm-1": "69i 44 52 58 69 111 142 171 202 215 288 301 329 359 390 399 439 510 1878 1910 2023", "structure_Å": "Ni1 0.00 0.00 1.29; C2 -1.68 0.63 1.96; O3 -2.19 1.02 2.93; C4 0.29 3.13 1.57; O5 0.60 3.26 2.68; C6 1.08 -0.47 2.61; O7 1.80 -0.80 3.44; Si(s) 1.59 1.05 0.07; Si(s) -0.50 -1.77 0.03; Ni(s) -2.07 0.14 0.12; Si(s) -0.59 3.58 -0.06"}}, "run_times": ["a search for a fragment's poses with the learned potential PET-MAD (87 atoms): 1,085 s on 16 vCPUs (AMD EPYC).", "a search for a step's saddles with the learned potential PET-MAD (87 atoms): 2,514 s on 16 vCPUs (Intel Xeon).", "rev-vdW-DF2 search for a saddle and its ends in our DFT code, with the learned potential PET-MAD choosing the steps, 2 runs (87 atoms): 490 to 1,027 s each on 16 vCPUs (AMD EPYC).", "rev-vdW-DF2 relaxation of a slab in our DFT code (80 atoms): 40 s on 16 vCPUs (Intel Xeon).", "rev-vdW-DF2 single point on a slab in our DFT code, with a search for lower electronic states, 3 runs (80 to 87 atoms): 25 to 401 s each on 16 vCPUs (AMD EPYC, Intel Xeon).", "r²SCAN+rVV10 single point on a slab in our DFT code, with a search for lower electronic states, 2 runs (80 to 87 atoms): 243 to 439 s each on 16 vCPUs (Intel Xeon).", "optB88-vdW single point on a slab in our DFT code, with a search for lower electronic states, 2 runs (80 to 87 atoms): 48 to 101 s each on 16 vCPUs (Intel Xeon).", "RPBE single point on a slab in our DFT code, with a search for lower electronic states, 2 runs (80 to 87 atoms): 28 to 138 s each on 16 vCPUs (AMD EPYC, Intel Xeon).", "searches for saddles and their ends with a learned potential, and not DFT (87 atoms): 74 s on one shared H100.", "rev-vdW-DF2 force constants of an adsorbate by finite differences in our DFT code, 2 runs (87 atoms): 445 to 523 s each on 16 vCPUs (AMD EPYC, Intel Xeon)."]}